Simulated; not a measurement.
{"formula": "Be2SnSiAs4", "space_group": "I-4", "property": "Seebeck coefficient against doping and temperature", "of": {"carriers": "electrons"}, "method": {"name": "Boltzmann equation at a constant relaxation time, on r²SCAN's bands with spin–orbit coupling", "program": "The DFT code and BoltzTraP2 26.3.1", "known_error": "In our tests on 18 doped crystals with gaps under 1 eV in r²SCAN, it missed 76 measured coefficients by 24 μV/K in the median, and nine in ten by under 100."}, "notes": ["BoltzTraP2 interpolated the bands from 311 k-points that symmetry leaves distinct, and misses further points near the edges by about 1 meV.", "Each mass is that of one parabolic band with as many electrons and the same conductivity or Seebeck coefficient. Those are of the electrons alone, and count the undoped crystal's own among them.", "The values without an axis are for grains of all orientations side by side.", "While one sign of carrier conducts, the coefficient depends on how the relaxation time changes with energy, and not on its length. The second set of values has scattering in proportion to the density of states, which in doped crystals missed measurements by more, nearly always falling short, and sometimes had the wrong sign.", "Doping only moves the Fermi level in the static crystal's bands, which is crude at 10²¹ per cm³. Phonon drag and polarons are left out, and whether the crystal can be so doped or so heated isn't calculated.", "The remaining notes are on the crystal's structure and ground state.", "With spin–orbit coupling a gap in r²SCAN is usually too narrow, so it needn't be nearer the real one than the gap without."], "caution": "Some of these results are doubtful; see the notes after them.", "values": {"net_doping_per_cm3": [1e+18, 1e+19, 1e+20, 1e+21], "seebeck_coefficient_microvolt_per_K": {"300 K": [-356, -172, -59, null], "600 K": [-460, -269, -122, -83], "900 K": [-499, -349, -189, -119]}, "seebeck_coefficient_with_scattering_by_density_of_states_microvolt_per_K": {"300 K": [-296, -120, -14, null], "600 K": [-387, -196, -45, -16], "900 K": [-422, -251, -82, -24]}, "seebeck_coefficient_by_axis_microvolt_per_K": {"a": {"300 K": [-357, -174, -61, null], "600 K": [-463, -271, -123, -79], "900 K": [-507, -350, -187, -115]}, "c": {"300 K": [-346, -162, -47, null], "600 K": [-445, -254, -115, -102], "900 K": [-455, -346, -200, -138]}}, "conductivity_over_relaxation_time_1e18_per_ohm_m_s": {"300 K": [0.082, 0.79, 6.2, null], "600 K": [0.071, 0.7, 5.8, 43], "900 K": [0.066, 0.61, 5.4, 43]}, "conductivity_over_relaxation_time_by_axis_1e18_per_ohm_m_s": {"a": {"300 K": [0.1, 0.99, 8.0, null], "600 K": [0.091, 0.89, 7.6, 53], "900 K": [0.084, 0.78, 7.0, 53]}, "c": {"300 K": [0.042, 0.39, 2.5, null], "600 K": [0.033, 0.31, 2.3, 23], "900 K": [0.03, 0.26, 2.3, 23]}}, "undoped_seebeck_coefficient_microvolt_per_K": {"600 K": 19, "900 K": 43}, "undoped_seebeck_coefficient_with_scattering_by_density_of_states_microvolt_per_K": {"600 K": -132, "900 K": -134}, "undoped_seebeck_coefficient_by_axis_microvolt_per_K": {"a": {"600 K": -66, "900 K": -28}, "c": {"600 K": 321, "900 K": 292}}, "undoped_conductivity_over_relaxation_time_1e18_per_ohm_m_s": {"600 K": 0.00065, "900 K": 0.022}, "undoped_conductivity_over_relaxation_time_by_axis_1e18_per_ohm_m_s": {"a": {"600 K": 0.00076, "900 K": 0.026}, "c": {"600 K": 0.00043, "900 K": 0.015}}, "undoped_carriers_of_each_sign_per_cm3": {"600 K": 4600000000000000.0, "900 K": 1.7e+17}, "fermi_level_above_the_conduction_band_bottom_eV": {"300 K": [-0.04, 0.03, 0.19, null], "600 K": [-0.14, -0.02, 0.16, 0.49], "900 K": [-0.28, -0.09, 0.12, 0.46]}, "conductivity_mass_in_electron_masses": {"300 K": [0.34, 0.36, 0.46, null], "600 K": [0.39, 0.4, 0.48, 0.66], "900 K": [0.45, 0.46, 0.52, 0.65]}, "seebeck_mass_in_electron_masses": {"300 K": [0.34, 0.35, 0.43, null], "600 K": [0.39, 0.4, 0.5, 1.4], "900 K": [0.49, 0.5, 0.63, 1.5]}, "highest_power_factor_over_relaxation_time_1e10_W_per_m_K2_s": {"300 K": 7.3, "600 K": 30, "900 K": 61}, "doping_at_that_power_factor_per_cm3": {"300 K": 1e+21, "600 K": 1e+21, "900 K": 1e+21}, "seebeck_coefficient_at_that_power_factor_microvolt_per_K": {"300 K": -42, "600 K": -83, "900 K": -119}, "with_a_coefficient_of_at_least_100_microvolt_per_K": {"highest_power_factor_over_relaxation_time_1e10_W_per_m_K2_s": {"300 K": 2.5, "600 K": 11}, "doping_at_that_power_factor_per_cm3": {"300 K": 2e+19, "600 K": 2e+20}, "seebeck_coefficient_at_that_power_factor_microvolt_per_K": {"300 K": -132, "600 K": -100}}, "gap_of_these_bands_eV": 0.85}, "structure": {"cell": {"a": 5.475, "c": 10.974}, "sites": [["Be", "2a", 0, 0, 0], ["Be", "2c", 0, 0.5, 0.25], ["Sn", "2b", 0, 0, 0.5], ["Si", "2d", 0, 0.5, 0.75], ["As", "8g", 0.2164, 0.23, 0.1322]], "relaxed_in": "r²SCAN", "starting_structure": "a calculated one from the Open Quantum Materials Database"}, "ground_state": {"method": "r²SCAN", "program": "dft", "energy_above_hull_meV_per_atom": 14, "magnetic_order": "none"}, "notes_on_the_results": {"notes": ["The undoped crystal's own electrons and holes change the coefficient by 10 μV/K or more up to 10¹⁸ per cm³ at 900 K, and the second set's often at heavier doping and lower temperature too. Those values hang on the gap, and on giving electrons and holes the same relaxation time. r²SCAN usually makes a gap too narrow. HSE06 gives these bands a gap of 1.20 eV.", "The bands have a gap of 0.85 eV, against a gap of 0.95 eV without spin–orbit coupling.", "Within 0.3 eV of their bottom, the conduction bands have minima at the zone-boundary point k = (0, 0, 1) (one valley). Here k is in the reciprocal axes of the conventional cell. Valleys with a barrier of under 15 meV between them count as one.", "The undoped values hang on the gap, and the coefficient above all on the assumption that electrons and holes have the same relaxation time. At 600 and 900 K the two sets disagree even in its sign, so the bands alone don't settle it. At 600 K they hold only for a perfect crystal, since a real one's defects can outnumber so few carriers. At 300 K the gap is too wide for the sums to give them.", "A null Seebeck coefficient at one doping is where the Fermi level would lie over 0.5 eV beyond the gap, which wasn't calculated.", "The highest power factor is sought among the dopings of 10¹⁷ to 10²¹ per cm³ that give the coefficient the carriers' own sign, and leave the Fermi level within 0.5 eV of the gap. At 300, 600 and 900 K it is still rising at one of those limits. At 300 and 600 K its coefficient is under 100 μV/K in size, so the carriers' own conduction of heat would leave a poor thermoelectric.", "The remaining notes are on the crystal's structure and ground state.", "At its size, the gap in r²SCAN is typically 20 to 40% too narrow, by our tests, and can be under half the real one."]}, "run_times": {"this_property": ["r²SCAN+SOC single point with band energies, 4 runs (8 atoms, 75 k-points): from 14 s (bands at 39 k-points) to 36 s (bands at 138 k-points) on 16 vCPUs (AMD EPYC), summing to 1.7 min.", "BoltzTraP2, band interpolation and Boltzmann transport (8 atoms, 16 bands, 311 irreducible k-points): 21 s on 4 vCPUs (AMD EPYC).", "BoltzTraP2, band interpolation and search for valleys (8 atoms, 16 bands, 311 irreducible k-points): 15 s on 4 vCPUs (AMD EPYC).", "Together these used 29 vCPU-minutes."]}}